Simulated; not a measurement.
{"formula": "Nb2MoIr", "space_group": "P4/mmm", "property": "orbital make-up of the electronic states", "method": {"name": "r²SCAN, with Löwdin's projections of the states", "program": "our DFT code", "known_error": "In our tests on 61 crystals, our DFT code and VASP agreed within 0.05 eV on a centre and 1 point on a share nine times in ten, but another choice of orbitals often changes a share by 10 to 60% of itself, and typically moves a centre by 0.1 eV, or by 0.3 for an early metal's d and 0.7 for a metal's p."}, "notes": ["Our DFT code projects the states on free atoms' orbitals, made orthogonal by Löwdin's method, and our own script averages over energy, so counts and shares are approximate.", "A shell's centre is the mean energy of the middle 80% of its filled states, over all its element's atoms, and its marks are the means around their 10% and 90% points. Its count includes its share of the bonds, so a formally empty shell has one too.", "Energies are from the Fermi level, and states are counted down to −12 eV, or −17 for Nb 4d and Mo 4d. A shell may have gaps between its marks, so its centre is a mean and needn't be a level. Weight in a distant band can pull a mark far out, and the centre too.", "Densities of states are of both spins, and are converged to about 5%, except beside narrow peaks and in dips. Those at the Fermi level are averaged over about 0.1 eV, so beside a steep edge they take in its tail.", "The rest of the states lies in shells that aren't named, such as most elements' outer s, or in no orbital, as between the atoms. Most metals' empty p shells aren't projected on, so their neighbours' counts and shares take in part of that weight.", "These states are calculated without spin–orbit coupling, which would split Ir 5d."], "structure": {"cell": {"a": 3.233, "c": 6.288}, "sites": [["Nb", "2g", 0, 0, 0.246], ["Mo", "1c", 0.5, 0.5, 0], ["Ir", "1d", 0.5, 0.5, 0.5]], "relaxed_in": "r²SCAN", "starting_structure": "a calculated one from the Alexandria database"}, "values": {"filled_shells": {"Nb 4d": {"electrons_per_atom": 4.1, "centre_eV": -3.04, "lower_mark_eV": -5.2, "upper_mark_eV": -0.9}, "Mo 4d": {"electrons_per_atom": 5.3, "centre_eV": -2.5, "lower_mark_eV": -4.5, "upper_mark_eV": -0.9}, "Ir 5d": {"electrons_per_atom": 7.9, "centre_eV": -3.71, "lower_mark_eV": -5.2, "upper_mark_eV": -1.2}}, "states_at_the_fermi_level_per_eV_per_atom": 0.74, "mean_states_per_eV_per_atom_in_ranges_from_the_fermi_level": {"−1.5 to 0 eV": 0.64, "−0.3 to 0 eV": 0.65, "0 to 0.3 eV": 0.77, "0 to 1.5 eV": 0.97}, "shares_at_the_fermi_level_percent": {"Nb 4d": 53, "Ir 5d": 26, "Mo 4d": 9, "the rest": 12}, "states_at_the_fermi_level_per_eV_per_atom_of_its_element": {"Nb 4d": 0.78, "Mo 4d": 0.27, "Ir 5d": 0.77}}, "ground_state": {"method": "r²SCAN", "program": "our DFT code", "energy_above_hull_meV_per_atom": 67, "magnetic_order": "none"}, "notes_on_the_results": {"notes": ["Within 1.5 eV of the Fermi level the density of states, per eV and atom and averaged over about 0.1 eV, is highest (1.22) at +0.95 eV. Within 1.5 eV of the Fermi level it is lowest (0.38) at −0.40 eV.", "The remaining notes are on the crystal's structure and ground state.", "Another structure of this formula, one built by analogy with a form of Ta₂MoIr, in space group Fm-3m, lies 10 meV per atom below the crystal."]}, "run_times": {"this_property": ["Our DFT code, r²SCAN single point with density of states (4 atoms, 726 k-points, 4,400-point k-mesh for the density of states): 27 s on 4 vCPUs (Intel Xeon)."]}}